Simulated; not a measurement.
{"fragment": "Ti(CH3)Cl3", "formula": "TiCH3Cl3", "covered_by": "Ti*, 25 in the cell, or 17.9 a nm²", "face": "Al₃Ti(110)", "about": "Part of a network of reactions for the thermal atomic layer deposition of Al3Ti on itself. The slab was cut from the crystal at rev-vdW-DF2's lattice (a = 3.833, c = 8.610 Å), and is 8.1 Å thick, with its lowest 57% of atoms held and Al outermost. In rev-vdW-DF2 it had the lowest surface energy of 23 endings of 9 low-index faces that aren't polar, each in its smallest cell, at chemical potentials midway between those of the film's equilibria with its two neighbouring solids. In rev-vdW-DF2's tests of this slab with Cl, CO and an adatom, a finer k-mesh than the energies' moved an energy of adsorption by up to 0.03 eV (1.9%), a wider cell (where the site was the same) by 0.007 eV (0.5%), and more held layers by 0.07 eV (4.5%), where the percentages are of those energies' mean size.", "method": "Plane-wave PAW DFT in our DFT code. rev-vdW-DF2 made the structures and vibrations, from starts that learned potentials proposed, and r²SCAN+rVV10, optB88-vdW and RPBE are single points on those structures. optB88-vdW is close kin to rev-vdW-DF2, so their agreement shows little. RPBE has no dispersion, so it binds large fragments too weakly, to the slab and to each other. A star marks what is adsorbed. Energies are electronic, with no zero-point energy unless they say so. PET-MAD ran with D3 dispersion. The slab is Al66Ti18, with its lowest 48 atoms held, in a cell of 1.40 nm² by 27.5 Å, with a dipole correction. Its k-mesh is 2×2 shifted for structures and 3×3 shifted for energies, which are extrapolated from a Gaussian smearing of 0.2 eV. Each energy had a search for lower electronic states. rev-vdW-DF2's also tested for a magnet, and the other methods have spin only where it found one. But r²SCAN+rVV10, which favours magnets, was tried with spin on this layer in any case. In a bond or a structure the slab's atoms are marked (s) and the layer's (l), and z is from the slab's highest atom under the layer alone. Atoms count as bonded within 1.22 times the sum of their covalent radii plus 0.1 Å, and hollows of different stacking aren't told apart. Wavenumbers are with the slab held still, so by the reduced mass the stretch of a bond to one of its atoms is too low, by up to about half where that atom is much the lighter. The layer is held still too, so the stretch of a heavy atom's bond to one of its light atoms can be several times too low. The layer serves as the surface. Its atoms stay near their places in the lowest arrangement found in which all touch the slab, and none of the slab's moves by over about 1.8 Å. Each energy is taken against that layer alone. Whatever the equation names is added to the whole layer. Whether such a layer would form, or last at a process's temperature, isn't tested here.", "the_layer_alone_in_rev-vdW-DF2": {"copies_by_their_bonds": {"Ti to 1 Al": 11, "Ti to 4 Al and 1 Ti": 6, "Ti to 5 Al": 6, "Ti to 2 Al": 2}, "contacts_of_bonding_length_between_copies": {"Ti–Ti": 77}, "it_rebuilds_the_face": "It moves atoms of the slab by up to about 1.1 Å."}, "known_errors": ["Against 9 binding energies of H, O and small molecules on Ru, Rh and Ir, derived from measurements, the mean absolute error was 0.33 eV (29% of the mean size) in rev-vdW-DF2, 0.49 (43%) in r²SCAN+rVV10, 0.33 (29%) in optB88-vdW and 0.29 (25%) in RPBE. In rev-vdW-DF2, all of them were too strong. RPBE's error is mostly that of NH₃ and two alkanes, which it binds too weakly or not at all. In rev-vdW-DF2, 7 differences between them of over 0.2 eV (0.61 on average) were 25% off, and 100% had the right sign. So rev-vdW-DF2 missed our pass mark (0.2 eV and 25%, with differences under 50% off and 85% right in sign). Trends between faces are barely tested. No measured case had a halogen, a precursor or a large ligand, or was on Mo or a compound.", "In all 26 whole reactions that were checked against tabulated enthalpies (of metal halides, carbonyls and RuO₄), all four methods put the way from the gaseous precursor to the film too far uphill, by a mean 1.6 to 1.9 eV a molecule (47% to 57% of the mean size). Their spread doesn't show this error, and how it's shared among the steps is unknown.", "That check is of clean faces. Among spectators only two values were checked, water's binding among O on Ru and CO's barrier to burning among O on Rh (with 0.44 of a layer, against the measured 0.5), and the mean absolute error was 0.18 eV (20% of the mean size) in rev-vdW-DF2, 0.33 (37%) in r²SCAN+rVV10, 0.18 (21%) in optB88-vdW and 0.27 (30%) in RPBE. These are too few for a pass.", "A lower arrangement may exist. A fragment that is no step's reactant has seldom had such a start.", "Of 161 random states and tops on covered faces, a search twice as long from another seed found one lower by over 0.1 eV for 29 (18%), by 1.12 eV at most, and only a higher one for 25. It found one for 1 of the 2 that had none.", "In 14 random cases with no spin in the narrower cells, VASP's r²SCAN+rVV10 gave the saddles' heights over their two ends within 0.008 eV of this program's on average (1.0% of their mean size), and 0.04 eV at worst."], "search": "The learned potential PET-MAD relaxed 112 starts, and then 96 changes to the lowest. The starts brought the free molecule down onto the layer, and as that could bond its centre to the surface, 72 more were docked. Another learned potential relaxed the lowest again, with more starts. DFT relaxed 5 of the proposed structures.", "reaction": "Ti(CH3)Cl3(g) → Ti(CH3)Cl3*", "its_energy_eV": {"covered": {"rev-vdW-DF2": -6.39, "r²SCAN+rVV10": -6.76, "optB88-vdW": -6.35, "RPBE": -4.64, "range": "2.12 eV, 35% of their mean size (0.41 eV without RPBE)", "signs": "agree"}, "clean": {"rev-vdW-DF2": -2.25, "r²SCAN+rVV10": -2.34, "optB88-vdW": -2.25, "RPBE": -0.92}}, "rise_from_the_clean_face_eV": {"rev-vdW-DF2": -4.14, "r²SCAN+rVV10": -4.43, "optB88-vdW": -4.1, "RPBE": -3.72, "range": "0.71 eV, 17% of their mean size (0.33 eV without RPBE)", "signs": "agree"}, "in_rev-vdW-DF2": {"bonded": "Ti to 7 Ti; C to 2 Ti; Cl to 2 Ti (×2); Cl to 1 Ti", "bonded_on_the_clean_face": "Ti to 4 Al and 1 Ti; C to 1 Al; Cl to 1 Al (×3)", "bonds_to_the_slab_Å": {"Ti1–Ti(l)": [2.65, 2.87, 2.9, 2.95, 3.1, 3.12, 3.34], "C2–Ti(l)": [2.21, 2.43], "Cl6–Ti(l)": [2.43, 2.57], "Cl7–Ti(l)": [2.35], "Cl8–Ti(l)": [2.42, 2.67]}, "own_bonds_Å": {"Ti1–C2": 2.43, "C2–H3": 1.12, "C2–H4": 1.12, "C2–H5": 1.11, "Ti1–Cl6": 2.59, "Ti1–Cl7": 2.6, "Ti1–Cl8": 2.61}, "bader_charge_e": "not given, as its basins were doubtful", "work_function_eV": {"the_layer_alone": 3.64, "with_it": 3.96}, "wavenumbers_cm-1": "78 90 104 119 135 153 157 181 201 224 234 246 264 303 384 409 547 670 1264 1306 1343 2722 2780 2858", "structure_Å": "Ti1 0.00 0.00 3.02; C2 -0.93 -2.12 3.76; H3 -0.36 -3.09 3.75; H4 -1.97 -2.42 4.06; H5 -0.55 -1.58 4.65; Cl6 0.96 2.20 3.99; Cl7 2.11 -0.88 4.27; Cl8 -2.39 0.43 3.99; Ti(l) -1.32 0.12 0.45; Ti(l) -2.61 -1.46 2.13; Ti(l) 2.50 -1.55 2.05; Ti(l) -0.16 2.72 1.90; Ti(l) -2.63 1.79 2.00; Ti(l) -0.08 -2.31 1.73; Ti(l) 1.25 0.20 0.45; Ti(l) 2.46 2.19 1.91"}, "doubts": ["Some of these results are doubtful; see the notes after them."], "notes_on_the_results": {"doubts": ["Ti(CH3)Cl3* moves distant atoms of the slab or the layer by up to 0.98 Å, so its energy may include a change of the face itself.", "Ti(CH3)Cl3* had the program's warning on its electronic state: changed order, unconfirmed state.", "On PET-MAD 94 of 112 starts of Ti(CH3)Cl3* broke up, so it may split as it lands. Its state is only the lowest that stayed whole.", "The layer alone had the program's warning on its electronic state: changed order."]}, "run_times": ["a search for a fragment's layers with the learned potential PET-MAD (114 atoms): 2,484 s on 16 vCPUs (AMD EPYC).", "anneals by molecular dynamics, and relaxations with a learned potential, and not DFT (109 atoms): 107 s on one shared H100.", "relaxations with a learned potential, and not DFT, 2 runs (109 to 117 atoms): 1 to 28 s each on one shared H100.", "rev-vdW-DF2 relaxation of a slab in our DFT code, 8 runs (109 to 117 atoms): 137 to 1,046 s each on 16 vCPUs (AMD EPYC, Intel Xeon).", "rev-vdW-DF2 single point on a slab in our DFT code, with a search for lower electronic states, 4 runs (109 to 117 atoms): 36 to 718 s each on 16 vCPUs (AMD EPYC, Intel Xeon).", "a search for a fragment's poses with the learned potential PET-MAD (117 atoms): 2,188 s on 16 vCPUs (Intel Xeon).", "r²SCAN+rVV10 single point on a slab in our DFT code, with a search for lower electronic states, 2 runs (109 to 117 atoms): 310 to 441 s each on 16 vCPUs (Intel Xeon).", "optB88-vdW single point on a slab in our DFT code, with a search for lower electronic states, 2 runs (109 to 117 atoms): 60 to 68 s each on 16 vCPUs (AMD EPYC).", "RPBE single point on a slab in our DFT code, with a search for lower electronic states, 2 runs (109 to 117 atoms): 118 to 184 s each on 16 vCPUs (Intel Xeon).", "r²SCAN+rVV10 single point on a slab in our DFT code, with a search for lower electronic states, 2 runs (109 to 117 atoms): 2,015 to 4,896 s each on 32 vCPUs (AMD EPYC).", "rev-vdW-DF2 force constants of an adsorbate by finite differences in our DFT code, 2 runs (117 atoms): 793 to 1,300 s each on 16 vCPUs (Intel Xeon)."]}